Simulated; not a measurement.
{"formula": "BaLaTi2O5", "space_group": "P4/mmm", "property": "band gap", "method": {"name": "HSE06, without phonons or spin–orbit coupling", "program": "dft", "known_error": "In our tests HSE06 left no gap in two magnets that are measured to have one of about 1 eV or more."}, "notes": ["The calculation keeps the crystal's symmetry, so it could miss a gap that needs orbitals or charges to order, or atoms to pair.", "The remaining notes are on the crystal's structure and ground state.", "r²SCAN+U can choose the wrong magnetic order, or give one to a crystal that really has none.", "A U can give moments to a compound with one d electron that really has none, as it does the metal SrVO₃, and VO₂, whose ions really pair."], "caution": "Some of these results are doubtful; see the notes after them.", "structure": {"cell": {"a": 3.988, "c": 7.705}, "sites": [["Ba", "1a", 0, 0, 0], ["La", "1b", 0, 0, 0.5], ["Ti", "2h", 0.5, 0.5, 0.2621], ["O", "1c", 0.5, 0.5, 0], ["O", "4i", 0, 0.5, 0.2784]], "relaxed_in": "r²SCAN+U (U = 1.4 eV on Ti)", "starting_structure": "a calculated one, made by putting other elements into a structure from the Materials Project or the Crystallography Open Database and relaxing it with the learned potential PET-OMat"}, "values": {"band_gap_eV": 0.0, "sizes_of_the_largest_moments_within_atomic_spheres_μB": {"Ti": 0.39}}, "ground_state": {"method": "r²SCAN+U", "program": "dft", "energy_above_hull_meV_per_atom": 32, "band_gap_eV": 0.0, "magnetic_order": "antiferromagnetic"}, "notes_on_the_results": {"notes": ["Those differ slightly, which adds to the error of any difference between the runs, and can by itself fail a check.", "The remaining notes are on the crystal's structure and ground state.", "The lowest calculated mixture of competing phases rests on the fitted energy of Ti, with which that metal's compounds are usually off by 0.1 eV for each of its atoms, and seldom by over 0.3. Alloys and other metal-rich compounds of Ti are left out in r²SCAN+U, and one of them might lower the mixture.", "The Ti ions lie on a symmetry axis and, by a rough count from the net moment, may have their d level partly filled, and no run started from a Jahn–Teller distortion that alternates from ion to ion. So r²SCAN+U could have missed a gap that needs such a distortion, or an order of the orbitals or charges.", "The crystal comes out as a metal with its U, which suits insulators: a U favours moments, and an order of charges or orbitals that would open a gap can be missed."]}, "run_times": {"this_property": ["HSE06 single point with band energies (18 atoms, 98 k-points, bands at 7 k-points, spin-polarised): 2.4 min on 16 vCPUs (Intel Xeon).", "HSE06 single point with band energies (18 atoms, 98 k-points, bands at 7 k-points, spin-polarised): 69 s on 32 vCPUs (AMD EPYC).", "PBEsol+U single point (18 atoms, 16 k-points, spin-polarised): 10 s on 4 vCPUs (AMD EPYC).", "PBEsol+U search for the lowest filling of the orbitals (18 atoms, 16 k-points, spin-polarised, light settings): 9.0 min on 4 vCPUs (AMD EPYC).", "PBEsol+U single point, 4 runs (18 atoms, 16 k-points, spin-polarised): 11 to 16 s each on 4 vCPUs (AMD EPYC), summing to 57 s.", "Together these used 1.9 vCPU-hours."]}}